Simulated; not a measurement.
{"fragment": "CHCCHO", "formula": "C3H2O", "face": "Cu(111)", "about": "Part of a network of reactions for the thermal atomic layer deposition of Cu on itself. The slab was cut from the crystal at rev-vdW-DF2's lattice (a = 3.608 Å), and is 6.2 Å thick, with its lowest 50% of atoms held. In rev-vdW-DF2's tests of this slab with Cl, CO and an adatom, a finer k-mesh than the energies' moved an energy of adsorption by up to 0.02 eV (1.4%), a wider cell (where the site was the same) by 0.03 eV (2.2%), and more held layers by 0.04 eV (3.0%), where the percentages are of those energies' mean size.", "method": "Plane-wave PAW DFT. rev-vdW-DF2 made the structures and vibrations, from starts that learned potentials proposed, and r²SCAN+rVV10, optB88-vdW and RPBE are single points on those structures. optB88-vdW is close kin to rev-vdW-DF2, so their agreement shows little, and RPBE has no dispersion, so it binds large fragments too weakly. A star marks what is adsorbed. Each fragment is alone in its cell on a clean face, where a film that grows is crowded and rough. Energies are electronic, with no zero-point energy unless they say so. The slab is Cu64, with its lowest 32 atoms held, in a cell of 0.90 nm² by 22.5 Å, with a dipole correction. Its k-mesh is 2×2 shifted for structures and 4×4 shifted for energies, which are extrapolated from a Gaussian smearing of 0.2 eV. Each energy had a search for lower electronic states. rev-vdW-DF2's also tested for a magnet, and the other methods have spin only where it found one. Free molecules and solids were relaxed in rev-vdW-DF2 too, in cells and meshes of their own, and each method has one cutoff for them and the slab. Atoms count as bonded within 1.22 times the sum of their covalent radii plus 0.1 Å, and hollows of different stacking aren't told apart. Wavenumbers are with the slab held still, so by the reduced mass the stretch of a bond to one of its atoms is too low, by up to about half where that atom is much the lighter.", "search": "The learned potential PET-MAD relaxed 112 starts, which were made by docking it at random sites. It then tried 64 changes to the lowest. Another learned potential relaxed 144 more starts. DFT relaxed 5 of the proposed structures.", "known_errors": ["Against 9 binding energies of H, O and small molecules on Ru, Rh and Ir, derived from measurements, the mean absolute error was 0.33 eV (29% of the mean size) in rev-vdW-DF2, 0.49 (43%) in r²SCAN+rVV10, 0.33 (29%) in optB88-vdW and 0.29 (25%) in RPBE. In rev-vdW-DF2, all of them were too strong. RPBE's error is mostly that of NH₃ and two alkanes, which it binds too weakly or not at all. In rev-vdW-DF2, 7 differences between them of over 0.2 eV (0.61 on average) were 25% off, and 100% had the right sign. So rev-vdW-DF2 missed our pass mark (0.2 eV and 25%, with differences under 50% off and 85% right in sign). Trends between faces are barely tested. No measured case had a halogen, a precursor or a large ligand, or was on Mo or a compound.", "A random 75 early fragments were searched again, about three times as hard and from another seed. In rev-vdW-DF2 that found a state over 0.1 eV lower (3% of a mean formation energy) in 6 of them, by at most 0.8 eV. The larger ones among them had had about 50 to 65 starts on PET-MAD, where later ones have 112."], "adsorption_energy_eV": {"reaction": "CHCCHO(g) → CHCCHO*", "rev-vdW-DF2": -1.77, "r²SCAN+rVV10": -2.31, "optB88-vdW": -1.67, "RPBE": -0.7, "range": "1.61 eV, 100% of their mean size (0.64 eV without RPBE)", "signs": "agree"}, "formation_energy_eV": {"reaction": "3 CH4(g) + H2O(g) → CHCCHO* + 6 H2(g)", "rev-vdW-DF2": 5.15, "r²SCAN+rVV10": 5.34, "optB88-vdW": 5.11, "RPBE": 6.38, "range": "1.27 eV, 23% of their mean size (0.23 eV without RPBE)", "signs": "agree"}, "desorption": {"about": "Whole, by detailed balance with an ideal gas, assuming that every collision sticks with no barrier, on 15 sites a nm². It may react sooner. The adsorbate's atoms vibrate harmonically on a rigid slab, with imaginary modes and those under 50 cm⁻¹ raised to that, which understates the entropy of what is loosely bound.", "°C": [200, 300, 400], "rev-vdW-DF2_zero_point_change_on_adsorbing_eV": 0.04, "free_energy_of_adsorption_at_10_Pa_eV": {"rev-vdW-DF2": [-0.39, -0.11, 0.18], "r²SCAN+rVV10": [-0.93, -0.65, -0.36], "optB88-vdW": [-0.28, 0.0, 0.28], "RPBE": [0.69, 0.97, 1.25]}, "log10_rate_constant_per_s": {"rev-vdW-DF2": [-0.1, 3.1, 5.3], "r²SCAN+rVV10": [-5.9, -1.7, 1.2], "optB88-vdW": [1.0, 4.0, 6.1], "RPBE": [11.3, 12.5, 13.3], "range": [17.2, 14.2, 12.1], "range_without_RPBE": [6.9, 5.7, 4.9]}}, "in_rev-vdW-DF2": {"bonded": "C to 3 Cu (×2); O to 1 Cu", "bonds_to_the_slab_Å": {"C1–Cu(s)": [2.07, 2.09, 2.12], "C3–Cu(s)": [2.03, 2.04, 2.34], "O6–Cu(s)": [2.18]}, "own_bonds_Å": {"C1–H2": 1.1, "C1–C3": 1.39, "C3–C4": 1.45, "C4–H5": 1.11, "C4–O6": 1.25}, "bader_charge_e": -0.81, "bader_charges_e": {"C1": -0.36, "H2": 0.06, "C3": -0.36, "C4": 0.87, "H5": 0.06, "O6": -1.09}, "work_function_eV": {"clean": 5.02, "with_it": 4.52}, "d_band_centre_of_the_bonded_atoms_when_clean_eV": -2.44, "largest_move_of_a_slab_atom_Å": 0.18, "wavenumbers_cm-1": "87 116 167 201 254 308 352 468 626 764 910 951 1053 1285 1356 1479 2899 2976", "poses_and_their_eV_above_it_on_the_structures_mesh": [["C to 3 Cu (×2); O to 1 Cu", 0.0], ["C to 3 Cu (×2); O to 1 Cu", 0.02], ["C to 3 Cu (×2)", 0.08]], "structure_Å": "C1 0.00 0.00 1.48; H2 0.43 -0.40 2.41; C3 -1.32 0.43 1.45; C4 -2.34 0.31 2.47; H5 -2.17 0.78 3.46; O6 -3.41 -0.30 2.25; Cu(s) 1.38 -0.70 0.08; Cu(s) 0.25 1.54 0.12; Cu(s) -1.15 -0.92 -0.05; Cu(s) -2.33 1.47 0.01; Cu(s) -3.70 -0.79 0.15"}, "run_times": ["a search for a fragment's poses with the learned potential PET-MAD (70 atoms): 465 s on 16 vCPUs (Intel Xeon).", "relaxations with a learned potential, and not DFT (70 atoms): 23 s on one shared H100.", "rev-vdW-DF2 relaxation of a slab, 6 runs (64 to 70 atoms): 33 to 180 s each on 16 vCPUs (AMD EPYC, Intel Xeon).", "rev-vdW-DF2 single point on a slab, with a search for lower electronic states, 4 runs (64 to 70 atoms): 61 to 941 s each on 16 vCPUs (AMD EPYC, Intel Xeon).", "r²SCAN+rVV10 single point on a slab, with a search for lower electronic states, 2 runs (64 to 70 atoms): 156 to 345 s each on 16 vCPUs (AMD EPYC, Intel Xeon).", "optB88-vdW single point on a slab, with a search for lower electronic states, 2 runs (64 to 70 atoms): 51 to 70 s each on 16 vCPUs (AMD EPYC).", "RPBE single point on a slab, with a search for lower electronic states, 2 runs (64 to 70 atoms): 42 to 70 s each on 16 vCPUs (AMD EPYC, Intel Xeon).", "rev-vdW-DF2 force constants of an adsorbate by finite differences in the DFT code (70 atoms): 594 s on 16 vCPUs (AMD EPYC)."]}